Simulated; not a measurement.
{"formula": "WMo3Cr4", "space_group": "Pmmm", "property": "optical response and colour of a metal", "method": {"name": "r²SCAN", "program": "dft", "known_error": "In our tests on 21 metals, its reflectance near 633 nm missed the measured one by 4 percentage points in the median, but by 19 to 28 in copper, TiN and AuAl₂, and in an earlier test by 38 in VN."}, "notes": ["The spectrum is that of independent particles, without local fields or spin–orbit coupling. The free electrons' damping isn't calculated, but taken as 0.1 eV. The transitions between bands are smeared by 0.1 eV, and their lifetimes, which would smooth peaks and dips, are left out.", "A reflectance is a flat surface's at normal incidence, and the colour is that of its mirror reflection in daylight. They and ε are means over polarisations. The film is free-standing and has that mean ε, and the sunlight is AM1.5G. The sphere is far smaller than the wavelength, and a value for a range is a mean over photon energy. The dip is the lowest clear local minimum from 390 to 750 nm, and its place is only rough.", "These are the figures of the magnetic order that is given, and can change much with that order. The plasma energy and colour can be far off if the moments are false.", "The lowest plasmon is taken as the first energy at which ε₁ rises through zero with an ε₂ under 2, or under 5 if that zero is sharp. The strongest peak of energy loss can lie far higher. Over 8 eV ε₁ often grazes zero, so the plasmon can be many eV wide, and another zero could have counted. Its energy hasn't been tested against measurement.", "The remaining notes are on the crystal's structure and ground state.", "r²SCAN puts the magnetic metals Cr, Fe and Co too low in energy beside many of their compounds, so one that has been made can seem unstable, most of all where that element is among its competing phases."], "caution": "The crystal's structure or ground state is in some doubt; see the notes after the results.", "values": {"unscreened_plasma_energy_of_free_electrons_eV": 6.32, "polarisation_of_plasmon_and_onset": "none, as they are those of the mean ε", "lowest_plasmon_eV": 11.25, "interband_onset_eV": null, "reflectance_percent": {"450 nm": 58, "550 nm": 61, "633 nm": 60, "650 nm": 60}, "permittivity_at_633_nm": {"ε1": 5.7, "ε2": 35}, "dip_in_reflectance": {"wavelength_nm": 430, "reflectance_percent": 57}, "interband_ε2": {"0.5 eV": 18, "0.75 eV": 24, "1 eV": 25, "1.25 eV": 45, "1.5 eV": 44, "2 eV": 34, "3 eV": 29, "5 eV": 17}, "colour_CIELAB": {"L*": 82, "a*": -2, "b*": 2, "C*": 3}, "sunlight_absorbed_by_an_opaque_piece_percent": 37, "daylight_through_a_10_nm_film_percent": 11, "width_of_hyperbolic_range_eV": 0.0, "absorption_of_a_small_sphere_in_water_um2_per_um3": {"400 to 700 nm": 8.0, "700 to 1350 nm": 3.2}, "mean_interband_ε2_from_800_to_2500_nm": 32}, "structure": {"cell": {"a": 3.01, "b": 4.258, "c": 8.515}, "sites": [["W", "1a", 0, 0, 0], ["Mo", "1c", 0, 0, 0.5], ["Mo", "2r", 0, 0.5, 0.2498], ["Cr", "1f", 0.5, 0.5, 0], ["Cr", "1h", 0.5, 0.5, 0.5], ["Cr", "2s", 0.5, 0, 0.2503]], "relaxed_in": "r²SCAN", "starting_structure": "a calculated one from the Alexandria database"}, "ground_state": {"method": "r²SCAN", "program": "dft", "energy_above_hull_meV_per_atom": 173, "magnetic_order": "ferrimagnetic"}, "notes_on_the_results": {"notes": ["The mean ε₁ first rises through zero at 0.93 eV, but with an ε₂ of 28 that is too damped to count as a plasmon. The lowest zero that is sharp, or has little loss, is the plasmon at 11.25 eV.", "Up to 8 eV, the mean ε₂ of the transitions between bands has a local peak of 53 at 1.4 eV. It is already over 1 at 0.3 eV, the lowest energy that is looked at, so no onset is given. A clear window, in which it stays under 1 just above the plasmon, is looked for only where the plasmon lies under 5 eV.", "The absorption of a small sphere of it in water has no strong, clear peak between 0.5 and 5 eV, but rises to 23 μm² per μm³ by 5 eV. The sphere's plasmon needs ε₁ near −3.5 and a small ε₂.", "The remaining notes are on the crystal's structure and ground state.", "DFT often gives a metal weak moments that the real one lacks, so this one's may not be real."]}, "run_times": {"this_property": ["r²SCAN single point with independent-particle optics (8 atoms, 800 k-points, 400-point k-mesh for the optics, 137 bands, k·p interpolation between the k-points, spin-polarised): 89 s on 16 vCPUs (AMD EPYC)."]}}